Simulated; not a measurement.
{"formula": "PaO2I", "space_group": "Cmcm", "property": "spin–orbit splittings at the band edges", "method": {"name": "r²SCAN with spin–orbit coupling", "program": "dft", "known_error": "In our tests on 11 semiconductors with no atom heavier than tellurium, r²SCAN's split-off energies were typically 5% under the measured ones (in Carrier and Wei, arXiv:cond-mat/0403409), while its gaps are usually too narrow, and its spin splittings have had only one test against measurement (Sakano et al., arXiv:1205.3005)."}, "notes": ["The bands, and so the gap, were made self-consistent with spin–orbit coupling, with no atom moved.", "The crystal has an inversion, which with time reversal keeps every level twofold, so no band's spins are split.", "Coordinates of k are in the reciprocal axes of the conventional cell.", "The remaining notes are on the crystal's structure and ground state.", "Few compounds of Pa have been made, so a missing competing phase is likelier than usual.", "Where empty 5f levels set the gap, that in r²SCAN+rVV10 can be far narrower than a hybrid functional's, and we haven't tested it against measurement.", "With spin–orbit coupling a gap in r²SCAN+rVV10 is usually too narrow, so it needn't be nearer the real one than the gap without."], "structure": {"cell": {"a": 4.172, "b": 22.058, "c": 4.097}, "sites": [["Pa", "4c", 0, 0.0707, 0.25], ["O", "4c", 0, 0.5712, 0.25], ["O", "4c", 0, 0.9666, 0.25], ["I", "4c", 0, 0.8186, 0.25]], "relaxed_in": "r²SCAN+rVV10", "starting_structure": "a guess, made by putting other elements into another crystal's structure, and relaxing or resizing it with learned potentials"}, "values": {"r²SCAN_gap_without_the_coupling_eV": 1.73, "r²SCAN_gap_with_the_coupling_eV": 1.55, "valence_top_at": "near k = (0, 1, 0.29)", "conduction_bottom_at": "near k = (0.5, 0.5, 0.17)", "valence_spin_splitting_meV": 0, "valence_spin_splitting_coefficient_α_eV_Å": 0, "conduction_spin_splitting_meV": 0, "conduction_spin_splitting_coefficient_α_eV_Å": 0}, "ground_state": {"method": "r²SCAN+rVV10", "program": "dft", "energy_above_hull_meV_per_atom": 0, "magnetic_order": "none"}, "notes_on_the_results": {"notes": ["Without the coupling, the conduction edge at the zone-boundary point k = (0.5, 0.5, 0) has three levels within 144 meV. With it, the second pair of levels there lies 158 meV higher than the first, and the third 269 meV higher. The closest fit to one threefold level has a split-off energy of 188 meV. That doesn't count as a value, since they may be unrelated f levels of Pa.", "Without the coupling, the valence edge isn't a threefold level that lies clear of the other bands, so it gets no split-off energy."]}, "run_times": {"this_property": ["r²SCAN single point, 2 runs (8 atoms): 9 s (42 k-points) and 15 s (243 k-points) on 4 vCPUs (Intel Xeon).", "r²SCAN single point with band energies, 2 runs (8 atoms, 42 k-points): 9 s (bands at 88 k-points) and 9 s (bands at 34 k-points) on 4 vCPUs.", "r²SCAN+SOC single point with band energies (8 atoms, 42 k-points, with a search for the band edges over many further k-points): 15 s on 16 vCPUs (AMD EPYC).", "Together these used 6.8 vCPU-minutes."]}}